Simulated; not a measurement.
{"formula": "Sc3Ni4B4C3", "space_group": "I4/mmm", "property": "orbital make-up of the electronic states", "method": {"name": "r²SCAN, with Löwdin's projections of the states", "program": "our DFT code", "known_error": "In our tests on 61 crystals, our DFT code and VASP agreed within 0.05 eV on a centre and 1 point on a share nine times in ten, but another choice of orbitals often changes a share by 10 to 60% of itself, and typically moves a centre by 0.1 eV, or by 0.3 for an early metal's d and 0.7 for a metal's p."}, "notes": ["Our DFT code projects the states on free atoms' orbitals, made orthogonal by Löwdin's method, and our own script averages over energy, so counts and shares are approximate.", "A shell's centre is the mean energy of the middle 80% of its filled states, over all its element's atoms, and its marks are the means around their 10% and 90% points. Its count includes its share of the bonds, so a formally empty shell has one too.", "Energies are from the Fermi level, and states are counted down to −12 eV, or −17 for Sc 3d, B 2p and C 2p. A shell may have gaps between its marks, so its centre is a mean and needn't be a level. Weight in a distant band can pull a mark far out, and the centre too.", "Densities of states are of both spins, and are converged to about 5%, except beside narrow peaks and in dips. Those at the Fermi level are averaged over about 0.1 eV, so beside a steep edge they take in its tail.", "The rest of the states lies in shells that aren't named, such as most elements' outer s, or in no orbital, as between the atoms. Most metals' empty p shells aren't projected on, so their neighbours' counts and shares take in part of that weight.", "The d shell of Sc is wide enough to take in part of the neighbours' states, so its weight in the filled states and at the Fermi level can be too high."], "structure": {"cell": {"a": 3.364, "c": 25.582}, "sites": [["Sc", "2a", 0, 0, 0], ["Sc", "4e", 0, 0, 0.2946], ["Ni", "8g", 0, 0.5, 0.1028], ["B", "4e", 0, 0, 0.1498], ["B", "4e", 0, 0, 0.442], ["C", "2b", 0, 0, 0.5], ["C", "4e", 0, 0, 0.2076]], "relaxed_in": "r²SCAN", "starting_structure": "a calculated one, made by putting other elements into a structure from the Materials Project or the Crystallography Open Database and relaxing it with the learned potential PET-OMat"}, "values": {"filled_shells": {"Sc 3d": {"electrons_per_atom": 1.7, "centre_eV": -3.17, "lower_mark_eV": -9.0, "upper_mark_eV": -0.8}, "Ni 3d": {"electrons_per_atom": 8.8, "centre_eV": -2.75, "lower_mark_eV": -5.0, "upper_mark_eV": -1.4}, "B 2p": {"electrons_per_atom": 2.7, "centre_eV": -5.12, "lower_mark_eV": -9.5, "upper_mark_eV": -2.2}, "C 2p": {"electrons_per_atom": 3.4, "centre_eV": -3.74, "lower_mark_eV": -8.1, "upper_mark_eV": -1.3}}, "states_at_the_fermi_level_per_eV_per_atom": 0.2, "mean_states_per_eV_per_atom_in_ranges_from_the_fermi_level": {"−1.5 to 0 eV": 0.33, "−0.3 to 0 eV": 0.13, "0 to 0.3 eV": 0.4, "0 to 1.5 eV": 0.33}, "shares_at_the_fermi_level_percent": {"Ni 3d": 40, "Sc 3d": 27, "B 2p": 15, "C 2p": 6, "the rest": 12}, "states_at_the_fermi_level_per_eV_per_atom_of_its_element": {"Sc 3d": 0.26, "Ni 3d": 0.29, "B 2p": 0.11, "C 2p": 0.056}}, "ground_state": {"method": "r²SCAN", "program": "our DFT code", "energy_above_hull_meV_per_atom": 0, "magnetic_order": "none"}, "notes_on_the_results": {"notes": ["Within 1.5 eV of the Fermi level the density of states, per eV and atom and averaged over about 0.1 eV, is highest (1.04) at the lower end of that range. Within 1.5 eV of the Fermi level it is lowest (0.12) at −0.20 eV."]}, "run_times": {"this_property": ["Our DFT code, r²SCAN single point with density of states (14 atoms, 11×11×11 k-mesh, 20×20×20 k-mesh for the density of states): 43 s on 16 vCPUs (AMD EPYC)."]}}